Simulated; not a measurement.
{"formula": "WMoTeSe3", "space_group": "P3m1", "property": "effective masses", "method": {"name": "r²SCAN+rVV10 without spin–orbit coupling or phonons, as the bare bands' conductivity masses, averaged over each edge's carriers at 300 K", "program": "The DFT code and BoltzTraP2 26.3.1", "known_error": "In our tests against HSE06 with spin–orbit coupling, r²SCAN's mean masses were 8% off for the electrons of 12 semiconductors and 13% off for the holes of nine, which were mostly too light."}, "notes": ["A carrier's mass is the harmonic mean over directions.", "The distance to the next band is the least at one k-point, among the states within 0.1 eV of the edge.", "Spin–orbit coupling on its heavy atoms can change the masses markedly.", "Values are capped at 50 mₑ. A heavier mass is only rough, and the interpolation's noise can make it far too light.", "The remaining notes are on the crystal's structure and ground state.", "Without spin–orbit coupling, a narrow gap in r²SCAN+rVV10 of a compound of Sb, Te, Hg or Tl can be too wide as well as too narrow.", "With spin–orbit coupling a gap in r²SCAN+rVV10 is usually too narrow, so it needn't be nearer the real one than the gap without."], "caution": "The crystal's structure or ground state is in some doubt; see the notes after the results.", "structure": {"cell": {"a": 3.359, "c": 26.793}, "sites": [["W", "1a", 0, 0, 0], ["W", "1b", "1/3", "2/3", 0.2577], ["Mo", "1a", 0, 0, 0.5145], ["Mo", "1b", "1/3", "2/3", 0.757], ["Te", "1a", 0, 0, 0.1878], ["Te", "1a", 0, 0, 0.3276], ["Se", "1a", 0, 0, 0.6958], ["Se", "1a", 0, 0, 0.8182], ["Se", "1b", "1/3", "2/3", 0.0614], ["Se", "1b", "1/3", "2/3", 0.4533], ["Se", "1b", "1/3", "2/3", 0.5757], ["Se", "1b", "1/3", "2/3", 0.9386]], "relaxed_in": "r²SCAN+rVV10", "starting_structure": "a calculated one from the Alexandria database"}, "values": {"electron_mass_mₑ": 0.78, "electron_masses_by_direction_mₑ": {"in the ab plane": 0.52, "along c": "over 50"}, "electron_density_of_states_mass_mₑ": 2.0, "effective_density_of_conduction_states_at_300_K_per_cm3": 7.3e+19, "conduction_bottom_at": "K", "distance_to_the_next_conduction_band_eV": 0.0, "hole_mass_mₑ": 0.91, "hole_masses_by_direction_mₑ": {"in the ab plane": 0.61, "along c": "over 50"}, "hole_density_of_states_mass_mₑ": 1.8, "effective_density_of_valence_states_at_300_K_per_cm3": 5.9e+19, "valence_top_at": "K", "distance_to_the_next_valence_band_eV": 0.62}, "ground_state": {"method": "r²SCAN+rVV10", "program": "dft", "energy_above_hull_meV_per_atom": 46, "magnetic_order": "none"}, "notes_on_the_results": {"notes": ["Electrons, whose edge lies at K: 0.52 mₑ in the ab plane and 450 along c, with a harmonic mean of 0.78. Their density-of-states mass, with all bands and valleys, is 2.03 mₑ. At the edge's own wavevector, the next band lies 0.01 eV higher. Among the states within 0.1 eV of the edge, that vertical distance falls to zero.", "Holes, whose edge lies at K: 0.61 mₑ in the ab plane and 6200 along c, with a harmonic mean of 0.91. Their density-of-states mass, with all bands and valleys, is 1.78 mₑ. At the edge's own wavevector, the next band lies 0.62 eV lower. Among the states within 0.1 eV of the edge, that vertical distance is no smaller.", "The remaining notes are on the crystal's structure and ground state.", "Another structure of this formula, one from the Materials Project in space group P3m1 too but with its atoms arranged differently, lies 20 meV per atom below the crystal."]}, "run_times": {"this_property": ["r²SCAN+rVV10 single point with band energies, 5 runs (12 atoms, 144 k-points): from 5 s (bands at 38 k-points) to 86 s (bands at 320 k-points) on 16 vCPUs, summing to 2.4 min.", "r²SCAN+rVV10 single point with band energies (12 atoms, 144 k-points, bands at 1 k-point): 25 s on 4 vCPUs (Intel Xeon).", "BoltzTraP2, band interpolation and Boltzmann transport (12 atoms, 7 bands, 214 irreducible k-points): 5 s on 4 vCPUs (AMD EPYC).", "Together these used 40 vCPU-minutes."]}}